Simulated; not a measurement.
{"formula": "C10H16BrN2S4Sb", "space_group": "P-1", "property": "band gap", "method": {"name": "HSE06, without phonons or spin–orbit coupling, but for the values that name the coupling", "program": "dft", "known_error": ""}, "notes": ["HSE06's band edges were sought on its k-mesh, at points where the ground state's bands lie at or near their edges, and where its own levels pointed to a narrower gap. So a place that symmetry doesn't fix is usually taken from those bands, and is only rough.", "The change that spin–orbit coupling makes to the gap is from HSE06 made self-consistent with it.", "Coordinates of k are in the reciprocal axes of the conventional cell."], "values": {"band_gap_eV": 3.54, "gap_type": "indirect", "valence_top_at": "near k = (0.4, −0.25, 0.25)", "conduction_bottom_at": "zone-boundary point k = (0, 0, 0.5)", "least_direct_gap_eV": 3.58, "least_direct_gap_at": "zone-boundary point k = (0, 0, 0.5)", "band_gap_with_spin_orbit_eV": 3.49, "least_direct_gap_with_spin_orbit_eV": 3.53}, "structure": {"cell": {"a": 6.278, "b": 10.375, "c": 13.134, "alpha": 110.17, "beta": 91.09, "gamma": 103.12}, "sites": [["N", "2i", 0.124, 0.2392, 0.0744], ["N", "2i", 0.3409, 0.8765, 0.5783], ["H", "2i", -0.003, 0.8504, 0.5664], ["H", "2i", 0.0474, 0.9082, 0.7488], ["H", "2i", 0.0664, 0.3736, 0.5853], ["H", "2i", 0.0492, 0.4276, 0.1726], ["H", "2i", 0.0986, 0.0352, 0.0793], ["H", "2i", 0.143, 0.6754, 0.9443], ["H", "2i", 0.1316, 0.9098, 0.4672], ["H", "2i", 0.121, 0.268, 0.2991], ["H", "2i", 0.2364, 0.6968, 0.7489], ["H", "2i", 0.1827, 0.6821, 0.3642], ["H", "2i", 0.1394, 0.6062, 0.5695], ["H", "2i", 0.2881, 0.8525, 0.8665], ["H", "2i", 0.2838, 0.5338, 0.4573], ["H", "2i", 0.3315, 0.1668, 0.158], ["H", "2i", 0.4395, 0.2448, 0.4975], ["H", "2i", 0.4916, 0.2438, 0.3645], ["Sb", "2i", 0.459, 0.6945, 0.1721], ["C", "2i", 0.0384, 0.6804, 0.8792], ["C", "2i", 0.0188, 0.1836, 0.2287], ["C", "2i", 0.1595, 0.7631, 0.8131], ["C", "2i", 0.1052, 0.6851, 0.4387], ["C", "2i", 0.1277, 0.8387, 0.5124], ["C", "2i", 0.1564, 0.1462, 0.1335], ["C", "2i", 0.2402, 0.2541, 0.9952], ["C", "2i", 0.235, 0.6289, 0.5063], ["C", "2i", 0.4315, 0.0047, 0.6495], ["C", "2i", 0.434, 0.7529, 0.5586], ["S", "2i", 0.2132, 0.3742, 0.9342], ["S", "2i", 0.2779, 0.1311, 0.671], ["S", "2i", 0.3153, 0.9502, 0.2814], ["S", "2i", 0.4229, 0.1516, 0.9475], ["Br", "2i", 0.471, 0.5015, 0.7328]], "relaxed_in": "r²SCAN+rVV10", "starting_structure": "a measured one from the Crystallography Open Database"}, "ground_state": {"method": "r²SCAN+rVV10", "program": "dft", "energy_above_hull_meV_per_atom": 136, "band_gap_eV": 2.89, "band_gap_with_spin_orbit_eV": 2.85, "magnetic_order": "none"}, "notes_on_the_results": {"notes": ["The remaining notes are on the crystal's structure and ground state.", "Its volume ends 5% smaller than in the measured structure from which it began. The calculation leaves out thermal and zero-point expansion."]}, "run_times": {"this_property": ["HSE06 single point with band energies (68 atoms, 12 k-points, bands at 7 k-points): 82 s on 32 vCPUs (Intel Xeon).", "HSE06 single point with band energies (68 atoms, 6 k-points, bands at 2 k-points): 26 s on 16 vCPUs (AMD EPYC).", "HSE06+SOC single point with band energies (68 atoms, 6 k-points, bands at 2 k-points): 1.7 min on 32 vCPUs (AMD EPYC).", "Together these used 1.8 vCPU-hours."]}}